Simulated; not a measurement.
{"formula": "Sr2ScAlS5", "space_group": "Cmc2_1", "property": "core-level shift in X-ray photoemission", "of": {"line": "Sr 3d", "reference": "strontium, in space group 225"}, "method": {"name": "r²SCAN without spin–orbit coupling, with a core electron taken out of one atom in a supercell of 54 atoms, and the valence electrons relaxed (ΔSCF). Our own script subtracts the reference crystal's result", "program": "VASP 6.6.1, with our DFT code and pydefect 0.10.1 for a charged supercell's images", "known_error": "In our tests on 31 lines of mostly covalent crystals with a gap and no oxygen or halogen, it missed the measured shifts by 0.3 eV on average, usually too high, and by about 0.9 in diamond, AlN and ZnS, while in ionic oxides most shifts were about 1 eV too high."}, "notes": ["The hole leaves the supercell charged. The screening part includes a correction of +0.37 eV for its periodic images, with the electrons' permittivity of 4.9 to 5.3 that our DFT code gives in r²SCAN.", "Counted from the valence band's top, as the known error's measurements of such crystals are too, a shift tells as much of that top as of the atom's charge. Counted from the Fermi level, as most spectra are, the line would lie higher by up to that top's real distance from the conduction band. The top is r²SCAN's, whose error differs between kinds of state, so a small shift between two crystals with unlike tops may be the functional's.", "The sites of Sr are numbered as the structure lists them, and a value without a site is the mean over its atoms.", "A positive shift is a higher binding energy than the reference's. The initial-state part is from the level's depth in the ground state, and the screening part is positive where the hole is screened less well than in the reference. Satellites, vibrations and surfaces are left out.", "The level's depth is from the crystal's own cell, and the screening part from two runs of the supercell with the same settings, with the hole and without. There the hole's atom is a species of its own, and the others may have softer PAW files.", "The reference was calculated at its measured structure.", "The remaining notes are on the crystal's structure and ground state.", "The gap in r²SCAN is typically 20 to 30% too narrow, by our tests."], "structure": {"cell": {"a": 3.864, "b": 17.317, "c": 12.316}, "sites": [["Sr", "4a", 0, 0.1164, 0], ["Sr", "4a", 0, 0.1298, 0.3616], ["Sc", "4a", 0, 0.2101, 0.6544], ["Al", "4a", 0, 0.4393, 0.2479], ["S", "4a", 0, 0.0495, 0.647], ["S", "4a", 0, 0.2919, 0.0176], ["S", "4a", 0, 0.3132, 0.3019], ["S", "4a", 0, 0.3516, 0.6769], ["S", "4a", 0, 0.5007, 0.4039]], "relaxed_in": "r²SCAN", "starting_structure": "a calculated one from the Alexandria database"}, "values": {"binding_energy_from_the_valence_band_top_eV": 132.3, "binding_energy_shift_eV": -1.9, "initial_state_part_eV": -3.16, "screening_part_eV": 1.27, "binding_energy_from_the_valence_band_top_by_site_eV": {"Sr1": 132.37, "Sr2": 132.24}, "binding_energy_shift_by_site_eV": {"Sr1": -1.83, "Sr2": -1.96}, "initial_state_part_by_site_eV": {"Sr1": -3.09, "Sr2": -3.23}, "screening_part_by_site_eV": {"Sr1": 1.26, "Sr2": 1.27}, "counted_from": "the valence band's top", "reference_counted_from": "the Fermi level"}, "ground_state": {"method": "r²SCAN", "program": "our DFT code", "energy_above_hull_meV_per_atom": 12, "magnetic_order": "none"}, "run_times": {"this_property": ["Our DFT code, r²SCAN DFPT permittivity and Born charges with their ground state (18 atoms, 81 k-points, further k-points of its own for the field's response): 21 s on 16 vCPUs (AMD EPYC).", "pydefect, image-charge correction: 2 s on 4 vCPUs (AMD EPYC).", "Its runs, timed or not, include those on its reference."]}}